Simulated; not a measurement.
{"formula": "SmPd2Ge2", "space_group": "I4/mmm", "property": "electric field gradients and quadrupole couplings", "method": {"name": "r²SCAN", "program": "our DFT code", "known_error": "In our tests on 74 crystals, 83 quadrupole couplings of various elements lay typically 10% from the measured ones, and within 25% four times in five, though small ones can be far off."}, "notes": ["The gradients are for atoms at rest. Vzz is the tensor's principal value of largest size. A coupling is the size of eQVzz/h, for the isotope's tabulated quadrupole moment Q (Stone, IAEA, INDC(NDS)-0833, 2021).", "The gradient at Pd is what is left of large parts that cancel. In our repeats of gradients over 0.3 × 10²¹ V/m² that passed our other checks, our DFT code's and VASP's sizes differed by over a quarter at 3 of 36 sites of Pd and 12 of 55 of Pt.", "In our tests on five metals of lanthanides with 4f in the core, each relaxed in both codes, our DFT code's and VASP's gradients at atoms other than the lanthanide and Pt differed by up to a quarter, and small ones and their asymmetries by more.", "Any hyperfine field from the 4f moments of Sm is left out.", "The remaining notes are on the crystal's structure and ground state.", "Sm is calculated as trivalent, with its 4f electrons held in the core, so their moment and levels are left out. Its PAW file is pslibrary's, regenerated with an added f projector that was set by agreement with VASP."], "caution": "Some of these results are doubtful; see the notes after them.", "structure": {"cell": {"a": 4.276, "c": 10.142}, "sites": [["Sm", "2a", 0, 0, 0], ["Pd", "4d", 0, 0.5, 0.25], ["Ge", "4e", 0, 0, 0.3792]], "relaxed_in": "r²SCAN", "starting_structure": "a calculated one from the Materials Project"}, "values": {"sites": {"Sm": {"Vzz_1e21_V_per_m2": null}, "Pd": {"Vzz_1e21_V_per_m2": 1.84, "asymmetry": 0.0, "isotope": "105Pd", "quadrupole_coupling_size_MHz": 29.4, "highest_NQR_line_MHz": 8.82}, "Ge": {"Vzz_1e21_V_per_m2": 5.36, "asymmetry": 0.0, "Vzz_axis": "along c (towards a neighbouring Ge)", "isotope": "73Ge", "quadrupole_coupling_size_MHz": 25.4, "highest_NQR_line_MHz": 4.23}}}, "ground_state": {"method": "r²SCAN", "program": "our DFT code", "energy_above_hull_meV_per_atom": 0, "magnetic_order_without_4f_moments": "none"}, "notes_on_the_results": {"notes": ["In 10²¹ V/m², Vzz comes out as −1.17 (asymmetry 0.00) at Sm. That isn't given as a value, since the 4f electrons are frozen as a round shell, which leaves out their own gradient.", "By Löwdin's projections, Ge's p orbital along the axis of Vzz holds 0.89 electrons, and the two across it 1.07 each on average. These counts move charge from anions to cations, so they compare only between sites with like neighbours, and to about 0.03 electron. In our tests an imbalance of under 0.2 electron followed the gradient poorly.", "At Pd, a coarser mesh of k-points may change the gradient by up to a quarter, or by 0.04 × 10²¹ V/m² where it is small.", "The remaining notes are on the crystal's structure and ground state.", "Learned potentials relaxed some other structures of this formula and put them higher, and DFT didn't calculate them, so one may still be lower."]}, "run_times": {"this_property": ["Our DFT code, r²SCAN single point with electric field gradients, 2 runs (5 atoms): 18 s (2,025 k-points) and 29 s (4,608 k-points) on 4 vCPUs (AMD EPYC).", "Our DFT code, r²SCAN single point (5 atoms, 972 k-points): 16 s on 4 vCPUs (AMD EPYC).", "Together these used 4.2 vCPU-minutes."]}}